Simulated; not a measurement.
{"formula": "Rb3Nb2AsSe11", "space_group": "Cc", "property": "band gap", "method": {"name": "HSE06, without phonons or spin–orbit coupling, but for the values that name the coupling", "program": "dft", "known_error": "In our tests on 150 semiconductors to which it gave 1 to 4 eV, HSE06 missed the measured gap by 0.3 eV on average, and was up to about 1 eV too narrow in ionic ones."}, "notes": ["HSE06's band edges were sought on its k-mesh, at points where the ground state's bands lie at or near their edges, and where its own levels pointed to a narrower gap. So a place that symmetry doesn't fix is usually taken from those bands, and is only rough.", "Coordinates of k are in the reciprocal axes of the conventional cell."], "values": {"band_gap_eV": 1.95, "gap_type": "indirect", "valence_top_at": "Γ", "conduction_bottom_at": "near k = (0.88, 0.06, −0.54)", "least_direct_gap_eV": 2.02, "least_direct_gap_at": "near k = (0.67, 0, 0.42)", "band_gap_with_spin_orbit_eV": 1.93}, "structure": {"cell": {"a": 15.099, "b": 13.216, "c": 10.045, "beta": 99.97}, "sites": [["Rb", "4a", 0, 0.0676, 0], ["Rb", "4a", 0.1114, 0.4211, 0.7562], ["Rb", "4a", 0.2482, 0.0783, 0.6703], ["Nb", "4a", 0.1993, 0.2283, 0.2735], ["Nb", "4a", 0.3822, 0.2957, 0.0871], ["As", "4a", 0.4641, 0.1577, 0.8219], ["Se", "4a", 0.0334, 0.168, 0.6738], ["Se", "4a", 0.0882, 0.3101, 0.0775], ["Se", "4a", 0.1176, 0.343, 0.4311], ["Se", "4a", 0.1298, 0.0792, 0.3315], ["Se", "4a", 0.2028, 0.2056, 0.0145], ["Se", "4a", 0.296, 0.4635, 0.0263], ["Se", "4a", 0.3052, 0.4059, 0.2493], ["Se", "4a", 0.3307, 0.2514, 0.4792], ["Se", "4a", 0.3679, 0.1613, 0.2927], ["Se", "4a", 0.3948, 0.3198, 0.8294], ["Se", "4a", 0.3943, 0.1, 0.0102]], "relaxed_in": "r²SCAN+rVV10", "starting_structure": "a measured one from the Crystallography Open Database"}, "ground_state": {"method": "r²SCAN+rVV10", "program": "dft", "energy_above_hull_meV_per_atom": 0, "band_gap_eV": 1.43, "magnetic_order": "none"}, "notes_on_the_results": {"notes": ["The gap with spin–orbit coupling is HSE06's, less the 0.02 eV that the coupling takes from the gap in r²SCAN on this structure."]}, "run_times": {"this_property": ["HSE06 single point with band energies (34 atoms, 8 k-points, bands at 5 k-points): 1.8 min on 32 vCPUs (AMD EPYC).", "r²SCAN single point (34 atoms, 12 k-points): 32 s on 4 vCPUs (AMD EPYC).", "r²SCAN single point (34 atoms, 45 k-points): 43 s on 16 vCPUs (AMD EPYC).", "r²SCAN single point with band energies, 3 runs (34 atoms, 12 k-points): from 1.8 min (bands at 51 k-points) to 2.5 min (bands at 47 k-points) on 16 vCPUs, summing to 6.2 min.", "r²SCAN+SOC single point with band energies (34 atoms, 12 k-points, with a search for the band edges over many further k-points): 7.8 min on 16 vCPUs (Intel Xeon).", "Together these used 5.0 vCPU-hours.", "Of these, the runs added for a study of the band edges with spin–orbit coupling (methods run: r²SCAN, r²SCAN+SOC) used 4.0 vCPU-hours.", "A calculation may also rest on runs that weren't added for it."]}}